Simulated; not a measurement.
{"formula": "ZnMnAl4Se8", "space_group": "C2", "property": "piezoelectric response", "method": {"name": "r²SCAN, from the Berry phases and stresses of strained cells, the Born charges and the vibrations at Γ, at 0 K, with those charges from Berry phases, and with the electronic permittivity in HSE06, in its magnetic order and averaged over that order's domains", "program": "dft", "known_error": "In our tests of r²SCAN on three crystals like wurtzite, d₃₃ was 2 to 20% from the measured one, and a soft crystal's coefficients, or those whose electrons' and atoms' parts largely cancel, can be much further off; none of those tests was on a magnet."}, "notes": ["The coefficients are the independent ones of one structural domain, in Voigt's notation, with x along a and y in the plane of a and b. e is for a held strain, and d for a free crystal. Both change sign in the inverted crystal.", "The remaining notes are on the crystal's structure and ground state.", "r²SCAN can choose the wrong magnetic order, or give one to a crystal that really has none."], "caution": "Some of these results are doubtful; see the notes after them.", "values": {"largest_longitudinal_e_C_per_m2": 0.11, "largest_longitudinal_d_pC_per_N": 1.7, "largest_shear_d_pC_per_N": 3.8, "size_of_hydrostatic_d_pC_per_N": 0.0, "largest_longitudinal_g_mV_m_per_N": 23.3, "largest_thickness_coupling_k2_percent": 0.2, "largest_shear_thickness_coupling_k2_percent": 0.4, "largest_clamped_film_e31f_C_per_m2": 0.11, "largest_harvesting_figure_GPa": 0.18, "e_C_per_m2": {"e14": 0.0, "e16": -0.09, "e21": -0.11, "e22": 0.0, "e23": 0.11, "e25": -0.01, "e34": 0.09, "e36": 0.0}, "d_pC_per_N": {"d14": -0.1, "d16": -2.4, "d21": -1.8, "d22": 0.0, "d23": 1.8, "d25": -1.2, "d34": 2.4, "d36": 0.0}, "elastic_constants_GPa": {"C11": 75.8, "C12": 34.2, "C13": 13.0, "C22": 64.7, "C23": 34.2, "C33": 75.9, "C44": 34.9, "C55": 16.1, "C66": 35.1, "C15": -1.3, "C25": 0.0, "C35": 1.3, "C46": 0.0}}, "structure": {"cell": {"a": 7.966, "b": 10.873, "c": 7.969, "beta": 89.98}, "sites": [["Zn", "2a", 0, 0, 0], ["Mn", "2b", 0, 0.5009, 0.5], ["Al", "2a", 0, 0.5012, 0], ["Al", "2b", 0, 0.9996, 0.5], ["Al", "4c", 0.2494, 0.7504, 0.247], ["Se", "4c", 0.0031, 0.1305, 0.2554], ["Se", "4c", 0.0057, 0.6341, 0.7608], ["Se", "4c", 0.2402, 0.8665, 0.5027], ["Se", "4c", 0.2437, 0.3704, 0.0057]], "relaxed_in": "r²SCAN", "starting_structure": "a guess, made by putting other elements into another crystal's structure, and relaxing or resizing it with learned potentials"}, "ground_state": {"method": "r²SCAN", "program": "dft", "energy_above_hull_meV_per_atom": 1, "magnetic_order": "antiferromagnetic"}, "notes_on_the_results": {"notes": ["Those differ slightly, which adds to the error of any difference between the runs, and can by itself fail a check.", "Perturbation theory here doesn't take r²SCAN with spin, so the electronic permittivity, on which k² and g rest in part, is HSE06's. The field's k-mesh was a little too coarse. So HSE06's response is corrected by half of the change that PBEsol+U shows from that mesh to a converged one, since HSE06's electronic permittivity changed by about that share in our tests. Uncorrected, the mean electronic permittivity is 5.33. In our tests HSE06's electronic permittivity was 5% below the measured one in MnO, and 7 to 25% below PBEsol+U's in four oxides.", "The longitudinal e is largest in size along (x, y, z) = (0.82, 0.58, 0.03), at −0.11 C/m². Of that, +0.60 comes from the electrons with the atoms held, and −0.71 from the atoms' shifts.", "A plate's most nearly longitudinal thickness vibration has a coupling k² of up to 0.2%, with the plate's normal along (x, y, z) = (−0.04, 0.56, 0.83). Along it, the static permittivity with the cell held is 8.0, and the stiffness against stretching is 87 GPa. A shear thickness vibration's k² is up to 0.4%, with the normal along (x, y, z) = (−0.53, 0.70, 0.48). Its motion is along (x, y, z) = (0.69, 0.05, 0.73), with an e of 0.10 C/m² in size and a stiffness at zero field of 33.0 GPa. The static permittivity along that normal is 8.0.", "In a film that its substrate holds in the plane, the transverse coefficient e₃₁,f, which is the charge on its faces for a stretch in the plane, is up to 0.11 C/m² in size, with the film's normal along b. With that normal, e₃₁,f is +0.11 C/m² for a stretch along (x, y, z) = (−0.07, 0.00, 1.00), against −0.11 for one across that. Of the +0.11, −0.52 comes from the electrons with the atoms held, and +0.63 from the atoms' shifts, to which the vibration at 321 cm⁻¹ (74% Al and 26% Se, by kinetic energy) gives +0.52. The harvesting figure e₃₁,f²/ε is up to 0.18 GPa, with the normal along b, where the film's relative permittivity is 8.1.", "In size, the largest longitudinal d is 1.7 pC/N, along (x, y, z) = (−0.07, 0.58, 0.81). The largest voltage coefficient g of a plate with electrodes on its faces, which is d over the free crystal's permittivity, both along its normal, is 23.3 mV m/N, along (x, y, z) = (−0.07, 0.57, 0.82). The largest shear coefficient of any cut is 3.8 pC/N in size, with the field along b, and the shear in the plane normal to the field. The hydrostatic coefficient, which is the polarisation that an equal pressure on all sides gives, is 0.0 pC/N in size. For a field along the polar axis, in whichever sense gives the larger result, the least of the three principal strain coefficients is −1.9 pC/N.", "The electrons' and the atoms' parts largely cancel, so e and the figures that follow from it are rough.", "For comparison, the crystal was relaxed again and calculated wholly in PBEsol, with a U of 3.9 eV on Mn. Its volume there is 2.2% smaller. Its gap on the k-mesh is then 2.24 eV. That gives a largest longitudinal e of 0.14 C/m² and d of 2.2 pC/N. That relaxation, and any run in PBEsol with phonons or Berry phases, count in this record's times, but not in its values.", "The remaining notes are on the crystal's structure and ground state.", "Without a U, the gap in r²SCAN of a compound with moments on an open d shell can be several times too narrow."]}, "run_times": {"this_property": ["r²SCAN finite-difference Γ-point phonons with their ground state (28 atoms, 24 k-points, spin-polarised): 54 min on 16 vCPUs (Intel Xeon).", "r²SCAN single point with Berry-phase polarisation, 98 runs (28 atoms, spin-polarised): from 47 s (36 k-points) to 3.5 min (45 k-points) on 16 vCPUs, summing to 2.7 h.", "HSE06 single point (28 atoms, 12 k-points, spin-polarised): 3.7 min on 16 vCPUs (Intel Xeon).", "HSE06 DFPT permittivity and Born charges with their ground state (28 atoms, 12 k-points, spin-polarised): 57 min on 32 vCPUs (AMD EPYC).", "PBEsol+U single point, 3 runs (28 atoms, spin-polarised): from 24 s (16 k-points) to 95 s (60 k-points) on 16 vCPUs (Intel Xeon), summing to 3.0 min.", "PBEsol+U single point with band energies, 6 runs (28 atoms, spin-polarised): from 60 s (72 k-points, bands at 30 k-points) to 3.0 min (60 k-points, bands at 79 k-points) on 16 vCPUs, summing to 13 min.", "PBEsol+U DFPT permittivity and Born charges with their ground state (28 atoms, 12 k-points, spin-polarised): 13 min on 16 vCPUs (Intel Xeon).", "PBEsol+U DFPT permittivity and Born charges with their ground state (28 atoms, 24 k-points, further k-points of its own for the field's response, spin-polarised): 8.8 min on 16 vCPUs (Intel Xeon).", "PBEsol+U relaxation (28 atoms, 16 k-points, spin-polarised, 5 steps): 32 s on 16 vCPUs (Intel Xeon).", "PBEsol+U DFPT Γ-point phonons, permittivity and Born charges with their ground state (28 atoms, 24 k-points, further k-points of its own for the field's response, spin-polarised): 18 min on 16 vCPUs (Intel Xeon).", "PBEsol+U single point with Berry-phase polarisation, 13 runs (28 atoms, 36 k-points, spin-polarised): 32 to 77 s each on 16 vCPUs, summing to 10 min.", "Together these used 107 vCPU-hours."]}}